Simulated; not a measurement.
{"formula": "SrCaLaBiO6", "space_group": "Pc", "property": "relaxed structure and formation energy", "method": {"name": "r²SCAN", "program": "dft", "known_error": "On oxides and halides in our tests, it missed measured formation enthalpies by 0.07 eV per atom and volumes by 1% on average. Its competing phases and elements may have used any of our builds. Put on one zero, their energies agreed within 0.13 meV per atom in nine of ten, but about one magnetic run in fifty ended in another state."}, "notes": ["A learned potential took the relaxation's first steps, and DFT finished it. No distortion of lower symmetry was looked for, except any that an order of spins or orbitals brings, so the crystal may be unstable against one.", "The values with spin–orbit coupling rest on a further run, with no atom moved. All the others leave it out. In our tests on four compounds of Pb, formation energies lay 0.12 eV per atom below measured enthalpies on average without the coupling, and 0.03 below with it.", "The hull is built from a list of measured and predicted phases of these elements, in the same method. Most of those were relaxed by a learned potential and then loosely by DFT, which in a few left the potential's cell as it was.", "Without spin–orbit coupling, which lowers free atoms of Tl, Pb, Bi and Po, the cohesive energy is too high.", "A label such as O1 counts that element's sites, in the structure's order.", "The relaxed crystal is itself among the listed phases, one from the Materials Project.", "The gap in r²SCAN is typically 20 to 30% too narrow, by our tests."], "structure": {"cell": {"a": 5.848, "b": 6.068, "c": 10.244, "beta": 124.91}, "sites": [["Sr", "2a", 0, 0.2026, 0], ["Ca", "2a", 0.2636, 0.2455, 0.7499], ["La", "2a", 0.5267, 0.3075, 0.497], ["Bi", "2a", 0.7635, 0.2472, 0.2504], ["O", "2a", 0.1213, 0.2057, 0.4868], ["O", "2a", 0.4259, 0.301, 0.013], ["O", "2a", 0.5271, 0.0657, 0.3085], ["O", "2a", 0.632, 0.474, 0.8147], ["O", "2a", 0.8737, 0.0463, 0.6877], ["O", "2a", 0.9993, 0.4439, 0.201]], "relaxed_in": "r²SCAN", "before_relaxation": {"source": "a calculated one from the Materials Project", "space_group": "Pc", "cell": {"a": 5.907, "b": 6.129, "c": 10.357, "beta": 124.69}, "sites": [["Sr", "2a", 0, 0.2004, 0], ["Ca", "2a", 0.2649, 0.2438, 0.7514], ["La", "2a", 0.531, 0.3105, 0.5004], ["Bi", "2a", 0.765, 0.2477, 0.2516], ["O", "2a", 0.1269, 0.2067, 0.4882], ["O", "2a", 0.4226, 0.3039, 0.0126], ["O", "2a", 0.5258, 0.0706, 0.3129], ["O", "2a", 0.6338, 0.4677, 0.815], ["O", "2a", 0.8701, 0.0494, 0.6887], ["O", "2a", 0.996, 0.4463, 0.1962]]}}, "values": {"formation_energy_eV_per_atom": -2.646, "energy_above_hull_meV_per_atom": 0, "cohesive_energy_eV_per_atom": 5.36, "band_gap_eV": 2.92, "gap_is_direct": false, "least_direct_gap_eV": 3.15, "density_g_per_cm3": 6.37, "volume_Å3_per_atom": 14.9, "magnetic_order": "none", "formation_energy_with_spin_orbit_eV_per_atom": -2.6, "band_gap_with_spin_orbit_eV": 2.95, "least_direct_gap_with_spin_orbit_eV": 3.17, "dimensions_of_bonding": 3, "is_polar": true, "nearest_neighbours_Å": {"Bi–O": 2.09, "Ca–O": 2.29, "La–O": 2.39, "Sr–O": 2.49}, "neighbours": {"Sr": "8 O at 2.49 to 3.00 Å [1 more O at 3.49 Å]", "Ca": "6 O at 2.29 to 2.33 Å [CaO₆ octahedron, angles 83 to 95°]", "La": "8 O at 2.39 to 3.11 Å [1 more O at 3.59 Å]", "Bi": "6 O at 2.09 to 2.12 Å [BiO₆ octahedron, angles 85 to 94°]", "O1 and O2": "1 Bi at 2.10 to 2.12 Å, 1 Ca at 2.31 to 2.33 Å, 1 La at 2.39 to 2.48 Å and 1 Sr at 2.49 to 2.60 Å", "O3 and O5": "1 Bi at 2.10 to 2.12 Å, 1 Ca at 2.29 to 2.32 Å, 1 La at 2.43 Å and 2 Sr at 2.82 to 3.00 Å", "O4": "1 Bi at 2.11 Å, 1 Ca at 2.32 Å, 1 Sr at 2.50 Å and 2 La at 2.63 and 3.11 Å", "O6": "1 Bi at 2.09 Å, 1 Ca at 2.30 Å, 1 Sr at 2.53 Å and 2 La at 2.77 and 2.95 Å"}, "shortest_distances_of_other_pairs_Å": {"Ca–La": 3.42, "Sr–Ca": 3.44, "La–Bi": 3.44, "Sr–Bi": 3.44}, "lowest_mixture_of_other_formulas": [{"formula": "Sr3CaBi2O9", "space_group": "P-1", "share_of_atoms": 0.5, "formation_energy_eV_per_atom": -2.238, "structure_is_by_analogy": true}, {"formula": "La3BiO7", "space_group": "Cmcm", "share_of_atoms": 0.367, "formation_energy_eV_per_atom": -2.929, "structure_is_from": "Alexandria"}, {"formula": "CaO", "space_group": "Fm-3m", "share_of_atoms": 0.133, "formation_energy_eV_per_atom": -3.219, "structure_is_from": "the Materials Project"}], "energy_above_that_mixture_meV_per_atom": -24}, "notes_on_the_results": {"notes": ["Through its 8 O, Sr shares faces with 1 Ca and 1 Bi, edges with 2 Ca, 4 La and 2 Bi, and corners with 4 Sr, 1 Ca, 2 La and 1 Bi. Through its 6 O, Ca shares faces with 1 Sr and 1 La, edges with 2 Sr and 2 La, and corners with 1 Sr, 1 La and 6 Bi. Through its 8 O, La shares faces with 1 Ca and 1 Bi, edges with 4 Sr, 2 Ca and 2 Bi, and corners with 2 Sr, 1 Ca, 4 La and 1 Bi. Through its 6 O, Bi shares faces with 1 Sr and 1 La, edges with 2 Sr and 2 La, and corners with 1 Sr, 6 Ca and 1 La.", "The formation energy is relative to fcc Sr (ferromagnetic in r²SCAN, unlike the real metal; the moments lower that metal by about 8 meV per Sr atom), fcc Ca, double hcp La, rhombohedral Bi and O₂ molecules.", "Learned potentials relaxed some other structures of this formula and put them higher, and DFT didn't calculate them. The nearest are in space groups P-4n2 and Pnnn, and are estimated to lie about 95 and 95 meV per atom higher.", "No moments survive from a start with parallel spins.", "The band gap is indirect, from a point near k = (0.03, 0.5, −0.41) to Γ. The least direct gap lies at Γ. Here k is in the reciprocal axes of the conventional cell."]}, "run_times": {"relaxation_and_ground_state": ["The learned potential PET-MAD, first guess at the structure, which DFT may not use (20 atoms): 11 s on 4 vCPUs (Intel Xeon).", "r²SCAN single point, 3 runs (20 atoms): from 22 s (24 k-points) to 72 s (140 k-points) on 4 vCPUs (Intel Xeon), summing to 2.0 min.", "r²SCAN relaxation (20 atoms, 36 k-points, 5 steps): 43 s on 4 vCPUs (Intel Xeon Platinum 8488C).", "r²SCAN single point with band energies, 3 runs (20 atoms, 36 k-points): from 28 s (bands at 15 k-points) to 62 s (bands at 96 k-points) on 4 vCPUs, summing to 2.4 min.", "r²SCAN+SOC single point with band energies (20 atoms, 24 k-points, bands at 12 k-points): 20 s on 16 vCPUs (AMD EPYC).", "Together these used 26 vCPU-minutes."]}}